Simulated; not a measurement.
{"formula": "NaLiSeO4", "space_group": "I-4", "property": "Bader charges", "method": {"name": "r²SCAN, with Bader's analysis of the density", "program": "our DFT code", "known_error": "In our tests on over 100 crystals, our DFT code's and VASP's mean charges of an element differed by 0.01 e in the median, and by about 0.3 e at most, in perchlorates, where our DFT code's match a calculation with all the electrons."}, "notes": ["A Bader charge is not an oxidation state: in a salt it's usually smaller, and in an alloy it also counts how the atoms share the space.", "Our own script averages the atoms' charges, and gives any maximum of the density on a bond between two like atoms of a non-metal or metalloid to those atoms.", "The remaining notes are on the crystal's structure and ground state.", "The gap in r²SCAN is typically 20 to 30% too narrow, by our tests."], "structure": {"cell": {"a": 5.244, "c": 7.506}, "sites": [["Na", "2a", 0, 0, 0], ["Li", "2b", 0, 0, 0.5], ["Se", "2c", 0, 0.5, 0.25], ["O", "8g", 0.1537, 0.2908, 0.3734]], "relaxed_in": "r²SCAN", "starting_structure": "a calculated one from the Alexandria database"}, "values": {"mean_charges_e": {"Na": 0.9, "Li": 0.91, "Se": 2.96, "O": -1.19}, "mean_basin_volumes_Å3": {"Na": 9.3, "Li": 3.2, "Se": 8.3, "O": 19.4}}, "ground_state": {"method": "r²SCAN", "program": "our DFT code", "energy_above_hull_meV_per_atom": 34, "magnetic_order": "none"}, "notes_on_the_results": {"notes": ["The basins leave out 4% of the cell, where the density is under 0.001 electrons per bohr³."]}, "run_times": {"this_property": ["Our DFT code, r²SCAN single point with Bader charges (7 atoms, 7×7×7 k-mesh): 14 s on 4 vCPUs (Intel Xeon)."]}}